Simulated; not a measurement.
{"formula": "La3CdAlS7", "space_group": "P6_3", "property": "Pockels effect", "method": {"name": "r²SCAN perturbation theory for χ⁽²⁾, the Raman tensors, the Born charges and the vibrations at Γ, in a clamped cell at 0 K and at low optical frequency", "program": "The DFT code, with our own scripts for combining those by Veithen, Gonze and Ghosez's formula", "known_error": "In our tests on ten bulk crystals with gaps over 1.5 eV in r²SCAN, a main entry was typically 16% from the measured one and 0.6 to 1.3 times it, but three or four times off against films of AlN and GaN, and other entries were rougher."}, "notes": ["r is in Voigt's notation, with x along a and z along c. Symmetry gives the entries that aren't listed, and all change sign in the inverted crystal.", "Each largest value is over all polarisations of the light and directions of the field. The field's sense, which isn't given, is the one that makes r positive, and its parts' signs follow that.", "A field E changes the refractive index n by −n³rE/2.", "The remaining notes are on the crystal's structure and ground state.", "The gap in r²SCAN is typically 20 to 30% too narrow, by our tests."], "values": {"largest_r_pm_per_V": 2.1, "largest_n3r_pm_per_V": 33.6, "largest_n3r_over_the_permittivity_along_the_field_pm_per_V": 1.55, "of_the_largest_r": {"light_polarised": "at θ = 90° from z, at any φ", "field": "along c", "electrons_part_pm_per_V": -0.06, "ions_part_pm_per_V": 2.17, "clamped_permittivity_along_the_field": 21.7, "vibrations_that_give_most": [{"frequency_cm-1": 128, "part_pm_per_V": 2.28, "kinetic_energy": "72% on S, 15% on La and 13% on Cd"}]}, "r_pm_per_V": {"r13": -2.1, "r51": -0.25, "r41": -0.07, "r33": -0.04}, "electrons_parts_pm_per_V": {"r13": 0.06, "r51": 0.06, "r41": 0.0, "r33": 0.08}, "ions_parts_pm_per_V": {"r13": -2.17, "r51": -0.31, "r41": -0.07, "r33": -0.12}, "refractive_indices_for_light_polarised": {"across c": 2.519, "along c": 2.522}}, "structure": {"cell": {"a": 10.26, "c": 6.2}, "sites": [["La", "6c", 0.1405, 0.3775, 0], ["Cd", "2a", 0, 0, 0.2839], ["Al", "2b", "1/3", "2/3", 0.4206], ["S", "2b", "1/3", "2/3", 0.7811], ["S", "6c", 0.095, 0.2481, 0.5484], ["S", "6c", 0.1037, 0.5825, 0.273]], "relaxed_in": "r²SCAN", "starting_structure": "a calculated one from the Materials Project"}, "ground_state": {"method": "r²SCAN", "program": "dft", "energy_above_hull_meV_per_atom": 10, "magnetic_order": "none"}, "notes_on_the_results": {"notes": ["The electrons' response keeps r²SCAN's own gap, which is about 2.8 eV on its k-mesh, though a mesh can miss the band edges. The cell is clamped, as above its acoustic resonances, so the part that a piezoelectric strain adds is left out.", "The product n³r is largest for about the same light and field as r.", "The ratio of n³r to the clamped permittivity along the field is largest for about the same light and field as r."]}, "run_times": {"this_property": ["r²SCAN DFPT Raman tensors and χ⁽²⁾ with their ground state (24 atoms, 36 k-points, further k-points of its own for the field's response): 7.5 min on 16 vCPUs (Intel Xeon).", "r²SCAN DFPT Γ-point phonons, permittivity and Born charges with their ground state (24 atoms, 45 k-points, further k-points of its own for the field's response): 2.6 min on 16 vCPUs (Intel Xeon).", "Together these used 2.7 vCPU-hours."]}}